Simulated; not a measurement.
{"formula": "Rb3CuBr5", "space_group": "Ibam", "property": "effective masses", "method": {"name": "r²SCAN+rVV10 without spin–orbit coupling or phonons, as the bare bands' conductivity masses, averaged over each edge's carriers at 300 K", "program": "The DFT code and BoltzTraP2 26.3.1"}, "notes": ["A carrier's mass is the harmonic mean over directions.", "The distance to the next band is the least at one k-point, among the states within 0.1 eV of the edge.", "A density-of-states mass is that of one band with both spins which would hold as many carriers.", "The moments are held in their order, which a real crystal may have lost at 300 K. Another order, even of nearly the same energy, can halve or double a heavy mass.", "Values are capped at 50 mₑ. A heavier mass is only rough, and the interpolation's noise can make it far too light.", "Coordinates of k are in the reciprocal axes of the conventional cell.", "The remaining notes are on the crystal's structure and ground state.", "Without a U, the gap in r²SCAN+rVV10 of a compound with moments on an open d shell can be several times too narrow.", "r²SCAN+rVV10 can choose the wrong magnetic order, or give one to a crystal that really has none."], "caution": "Some of these results are doubtful; see the notes after them.", "structure": {"cell": {"a": 8.845, "b": 9.152, "c": 14.975}, "sites": [["Rb", "4a", 0, 0, 0.25], ["Rb", "8j", 0.1608, 0.3444, 0], ["Cu", "4b", 0.5, 0, 0.25], ["Br", "4c", 0, 0, 0], ["Br", "16k", 0.1316, 0.3428, 0.3491]], "relaxed_in": "r²SCAN+rVV10", "starting_structure": "a calculated one from the Alexandria database"}, "values": {"electron_mass_mₑ": 15, "electron_masses_by_direction_mₑ": {"along a": 9.2, "along c": 13, "along b": "over 50"}, "electron_density_of_states_mass_mₑ": 7.9, "effective_density_of_conduction_states_at_300_K_per_cm3": 5.6e+20, "conduction_bottom_at": "near k = (0.51, 0, 0)", "distance_to_the_next_conduction_band_of_its_spin_eV": 0.0, "distance_to_the_conduction_bottom_of_the_other_spin_eV": 3.96, "hole_mass_mₑ": 3.2, "hole_masses_by_direction_mₑ": {"along b": 2.0, "along c": 2.4, "along a": 23}, "hole_density_of_states_mass_mₑ": 2.7, "effective_density_of_valence_states_at_300_K_per_cm3": 1.1e+20, "valence_top_at": "Γ", "distance_to_the_next_valence_band_of_its_spin_eV": 0.0, "distance_to_the_valence_top_of_the_other_spin_eV": 0.12}, "ground_state": {"method": "r²SCAN+rVV10", "program": "dft", "energy_above_hull_meV_per_atom": 15, "magnetic_order": "ferromagnetic", "kind_of_order_is_decided_in_this_method": false}, "notes_on_the_results": {"notes": ["Electrons, whose edge lies at a point near k = (0.51, 0, 0): 9.21 mₑ along a, 12.7 along c and 150 along b, with a harmonic mean of 15.5. Their density-of-states mass, that of one band with both spins which would hold as many carriers as all their valleys do, is 7.95 mₑ. At the edge's own wavevector, the next band of its spin lies 0.08 eV higher. Among the states within 0.1 eV of the edge, that vertical distance falls to zero. The other spin's edge lies about 3.96 eV higher.", "The gap of these bands, 0.37 eV, is well under HSE06's, 1.60, but HSE06 can overstate the gaps of such compounds, so either may be the nearer.", "The remaining notes are on the crystal's structure and ground state.", "The crystal's relaxation began in space group I4/mcm with 18 atoms in the primitive cell, and didn't keep that symmetry.", "The magnetic order is undecided, since the lowest states are too close to rank with confidence.", "The gap depends on the order: in r²SCAN+rVV10 and on the same k-points, another state, with opposed spins and no net moment, has a gap that is 0.07 eV wider."], "on_the_method": {"known_error": "We have no test on magnets or on bands as narrow as its electrons' and holes', whose masses depend strongly on the functional, and whose real carriers often hop as small polarons."}}, "run_times": {"this_property": ["r²SCAN+rVV10 single point with band energies, 7 runs (18 atoms, 72 k-points, spin-polarised): from 12 s (bands at 1 k-point) to 69 s (bands at 320 k-points) on 16 vCPUs, summing to 4.0 min.", "BoltzTraP2, band interpolation and Boltzmann transport (18 atoms, 16 bands, 422 irreducible k-points): 9 s on 4 vCPUs (AMD EPYC).", "Together these used 65 vCPU-minutes."]}}